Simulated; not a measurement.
{"formula": "Ba2LaPtO6", "space_group": "Fm-3m", "property": "magnetic moments under pressure", "method": {"name": "r²SCAN, from cells of slightly less and more volume with the shape and atoms relaxed, at 0 K", "program": "dft", "known_error": "In our tests of r²SCAN on three strongly magnetic metals, the net moment's fall with pressure was within 12% of the measured one in two of them, but three times too small in YFe₂, and in 29 crystals whose d ln m/d ln V was 1 or more, another meta-GGA found no magnetic order in half, and typically differed by a factor of two in the rest."}, "notes": ["The values leave out spin–orbit coupling.", "The remaining notes are on the crystal's structure and ground state.", "Without a U, r²SCAN can turn an insulating oxide or halide with moments into a metal.", "The magnetic orders were compared without spin–orbit coupling, which is strong on Pt, and can change which is lowest.", "r²SCAN can give a metal moments that are too large, or that the real one lacks, and can choose the wrong order."], "caution": "The crystal's structure or ground state is in some doubt; see the notes after the results.", "structure": {"cell": {"a": 8.588}, "sites": [["Ba", "8c", 0.25, 0.25, 0.25], ["La", "4a", 0, 0, 0], ["Pt", "4b", 0.5, 0.5, 0.5], ["O", "24e", 0.2703, 0, 0]], "relaxed_in": "r²SCAN", "starting_structure": "a calculated one from the Open Quantum Materials Database"}, "values": {"log_moment_slope_with_log_volume": 0.14, "hydrostatic_bulk_modulus_GPa": 135}, "ground_state": {"method": "r²SCAN", "program": "dft", "energy_above_hull_meV_per_atom": 0, "magnetic_order": "ferromagnetic"}, "notes_on_the_results": {"notes": ["With 2% less and more volume (steps of 0.02 in ln V), and the shape and atoms relaxed, in the same magnetic order, the pressure changes by +2.82 and −2.58 GPa, which is a bulk modulus of 135 GPa.", "The integral of the spin density's size, which is 0.11 μB per atom, changes by −0.28% when squeezed and by +0.29% when stretched, so d ln m/d ln V is 0.14. The net moment doesn't change.", "The remaining notes are on the crystal's structure and ground state.", "The Pt ions lie on a symmetry axis and, by a rough count from the net moment, may have their d level partly filled. Uniform strains that split it led to no clearly lower state, but no run started from a Jahn–Teller distortion that alternates from ion to ion. So r²SCAN could have missed a gap that needs such a distortion, or an order of the orbitals or charges.", "Spin–orbit coupling takes the ground state's largest spin moment from 0.36 to 0.18 μB."]}, "run_times": {"this_property": ["r²SCAN relaxation in a fixed cell, 3 runs (10 atoms, 8×8×8 k-mesh, spin-polarised): from 8 s (1 step) to 11 s (3 steps) on 16 vCPUs (AMD EPYC), summing to 27 s."]}}